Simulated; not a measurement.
{"material": "amorphous Hf₆₂Si₃₈ oxynitride with 27% N", "nominal_atomic_percent": {"Hf": 22.45, "N": 17.22, "O": 46.57, "Si": 13.76}, "how_its_cells_were_made": "The learned potential PET-MAD-S 1.6 cooled 6 melts of about 101 atoms (starting temperature 4200 to 4500 K) at 92 to 98 K/ps, with its pressure corrected to DFT's, to 45% of their starting temperature, and then to 300 K in a few ps. VASP, in r²SCAN+rVV10 without spin, then relaxed each glass's atoms and volume at 0 K. Springs kept the hot anions from pairing. So fast a quench leaves more disorder than a real glass has, and the composition may really crystallise or unmix.", "cell": "Number 5 of 6. One cell's values scatter about the glass's.", "atoms_in_the_cell": {"Hf": 23, "N": 18, "O": 47, "Si": 14}, "structure": {"method": "A learned potential's quench, last relaxed in r²SCAN+rVV10 by our DFT code.", "cubic_cell_side_angstrom": 10.901, "positions_angstrom": {"Hf": [[8.3, 10.66, 8.33], [2.68, 7.53, 3.9], [2.51, 0.58, 0.65], [7.34, 5.0, 2.75], [5.62, 4.02, 5.66], [10.11, 6.78, 4.22], [6.0, 7.7, 4.75], [5.79, 0.83, 6.77], [0.42, 9.93, 8.87], [2.19, 3.9, 7.31], [7.84, 6.29, 7.32], [2.85, 3.63, 2.66], [0.18, 6.3, 7.32], [0.64, 8.97, 5.84], [9.23, 3.99, 5.69], [5.26, 1.84, 3.21], [10.7, 2.4, 9.95], [10.53, 1.31, 3.01], [5.66, 10.78, 10.59], [7.83, 2.49, 0.63], [10.46, 4.28, 1.95], [2.16, 4.96, 10.18], [3.11, 8.22, 0.08]], "N": [[3.87, 3.91, 0.65], [4.26, 3.39, 4.09], [1.23, 0.25, 2.41], [9.36, 6.06, 5.93], [9.58, 6.5, 8.6], [2.08, 9.35, 4.49], [8.55, 0.47, 3.22], [1.05, 7.01, 5.18], [5.97, 6.04, 6.38], [4.29, 1.33, 10.39], [7.82, 4.12, 7.33], [6.15, 10.16, 8.5], [9.83, 8.8, 4.68], [6.02, 10.79, 2.02], [7.21, 7.62, 8.88], [6.42, 1.62, 4.87], [2.26, 8.05, 1.92], [7.88, 10.82, 6.1]], "O": [[6.22, 3.27, 9.84], [3.58, 3.81, 9.06], [8.71, 3.07, 9.72], [5.07, 8.74, 10.32], [7.48, 0.72, 10.64], [6.59, 2.93, 2.12], [6.07, 6.14, 3.73], [2.43, 2.0, 7.28], [7.37, 4.1, 4.61], [3.63, 5.15, 6.52], [0.45, 6.05, 2.4], [10.01, 0.77, 8.81], [8.06, 9.23, 1.47], [8.53, 6.85, 2.72], [1.96, 9.59, 10.12], [5.21, 2.69, 7.07], [8.69, 7.04, 0.17], [1.24, 6.8, 10.82], [0.8, 3.06, 3.06], [1.87, 5.74, 8.35], [1.08, 0.98, 10.31], [4.65, 8.44, 3.2], [1.89, 1.03, 4.93], [0.87, 3.93, 0.47], [1.35, 10.59, 7.13], [9.86, 2.12, 1.21], [7.36, 1.58, 8.07], [0.82, 8.21, 7.79], [9.58, 4.66, 3.72], [9.45, 9.16, 9.62], [3.92, 0.04, 3.56], [10.46, 8.28, 1.59], [9.64, 9.51, 7.14], [3.84, 9.96, 1.11], [6.03, 5.55, 1.28], [0.95, 3.55, 8.95], [3.35, 1.84, 2.02], [4.54, 7.61, 8.07], [8.61, 4.35, 1.21], [9.43, 2.01, 4.95], [3.98, 0.08, 6.41], [3.46, 5.63, 2.48], [7.54, 8.11, 6.13], [3.81, 6.32, 10.79], [7.08, 9.24, 3.93], [0.36, 4.24, 6.46], [4.06, 7.54, 5.52]], "Si": [[8.05, 1.04, 4.78], [7.49, 10.17, 2.67], [0.86, 7.32, 1.42], [2.47, 0.67, 6.45], [4.45, 5.43, 1.14], [7.45, 3.12, 8.61], [5.77, 8.48, 8.83], [4.51, 3.02, 10.17], [8.64, 9.29, 5.78], [2.23, 10.83, 3.76], [8.89, 7.87, 1.5], [8.77, 7.61, 9.55], [4.44, 6.55, 6.8], [4.68, 9.9, 2.54]]}}, "density": {"method": "The volume that VASP's r²SCAN+rVV10 gave after the learned potential's quench.", "known_error": "It was 4% from the measured density (root mean square) in 45 oxide glasses and dense films.", "g_per_cm3": 7.05}, "thermal_conductivity": {"method": "Calculated by the harmonic theory of Allen and Feldman, in r²SCAN+rVV10 without spin, by our plane-wave PAW DFT code. That relaxed the cell's atoms again at its volume, to 0.003 eV/Å, and found its force constants by perturbation theory, at 500 eV and Γ. They were interpolated to 4×4×4 wavevectors, with the long-ranged forces of the Born charges. A mode's diffusivity sums its couplings to the others by the heat flux, and we gave that sum's delta function a Gaussian's standard deviation of 1.3 meV, which is four spacings of the lower half of the modes. The modes have Bose–Einstein statistics, and the structure is frozen at every temperature. Anharmonicity, the long free paths of sound waves, any electrons' heat and a film's interfaces are left out.", "known_error": "It usually reads low, and it failed its check on films. For about 55 bulk oxide glasses at room temperature, it gave a median 0.8 of the measured value, and 0.65 to 1.1 for eight in ten. About a quarter of those were measured as diffusivities, which we multiplied by our own heat capacities. For 19 oxide and nitride films the median was 0.8 too, but that range was 0.5 to 1.6, and it predicted the changes between one laboratory's films no better than assuming none. In–Zn and In–Ga–Zn oxides read 0.45 to 0.75, and no oxide of Hf or Zr could be checked. Other temperatures are nearly unchecked, and the cold values can be much lower still, as Si₃N₄'s was at 100 K.", "at_300_k_w_per_m_k": 0.663, "along_x_y_and_z_at_300_k_w_per_m_k": [0.717, 0.635, 0.636], "by_temperature_w_per_m_k": {"100 K": 0.321, "150 K": 0.442, "200 K": 0.537, "250 K": 0.609, "300 K": 0.663, "400 K": 0.735, "500 K": 0.778, "600 K": 0.805}}, "dielectric_response": {"method": "Perturbation theory in r²SCAN+rVV10 by our DFT code, on a shifted 2×2×2 mesh, with the ions' part from the harmonic modes at Γ. One soft mode can dominate that part in a cell.", "known_error": "These weren't themselves checked against measurements. In 356 oxide cells both constants were a median 2% above those of a method in VASP, whose static constant erred by about 25% against measured oxides. That one was 1.6 to 1.8 times too high for five of nine films with much La or Zr, and only 0.4 to 0.6 of the four highest measured constants, those of Nb₂O₅, SrTa₂O₆, LaLuO₃ and a bismuth borate.", "electronic_dielectric_constant": 4.16, "static_dielectric_constant": 14.2, "mean_born_charges_e": {"Hf": 4.67, "N": -2.67, "O": -2.29, "Si": 3.44}}, "run_times": ["r²SCAN+rVV10 relaxation, perturbation theory with a field and Allen–Feldman sums in our DFT code (102 atoms): 680 s on 16 vCPUs (AMD EPYC)."]}